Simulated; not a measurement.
{"formula": "Zr3NbPd12", "space_group": "P4/mmm", "property": "magnetic ground state among collinear orders", "method": {"name": "r²SCAN", "program": "dft", "known_error": "On metals with no moment on V to Ni or in an f shell in our tests, it told rightly whether a magnet has a net moment or is an antiferromagnet in 4 of 7, gave moments to 7 of 18 that have no magnetic order, and made weak magnets' moments several times too large. Its competing phases and elements may have used any of our builds. Put on one zero, their energies agreed within 0.13 meV per atom in nine of ten, but about one magnetic run in fifty ended in another state."}, "notes": ["The moments are spins alone, and a site's is that within a sphere whose radius is about 0.4 of its atom's shortest bond.", "A label such as Pd5 counts that element's sites, in the structure's order.", "The polarisation is averaged over about 0.1 eV.", "r²SCAN can give a metal moments that are too large, or that the real one lacks, and can choose the wrong order."], "caution": "Some of these results are doubtful; see the notes after them.", "values": {"magnetic_order": "ferromagnetic", "kind_of_order_is_decided_in_this_method": false, "net_moment_μB_per_formula_unit": 1.29, "magnetisation_T": 0.059, "site_moments_μB": {"Nb": 0.8, "Pd5": 0.05}, "spin_polarisation_at_fermi_level_percent": 73, "list_of_orders": [{"order": "spins opposed in all of the Nb–Nb pairs at 3.99 Å and none at 15.95 Å", "energy_meV_per_magnetic_atom": -2.3}, {"order": "spins opposed in all of the Nb–Nb pairs at 3.99 Å and all at 15.95 Å", "energy_meV_per_magnetic_atom": -0.9}, {"order": "parallel spins", "energy_meV_per_magnetic_atom": 0}, {"order": "spins opposed in none of the Nb–Nb pairs at 3.99 Å and all at 15.95 Å", "energy_meV_per_magnetic_atom": 0.3}]}, "structure": {"cell": {"a": 3.987, "c": 15.949}, "sites": [["Zr", "1a", 0, 0, 0], ["Zr", "2g", 0, 0, 0.2518], ["Nb", "1b", 0, 0, 0.5], ["Pd", "1c", 0.5, 0.5, 0], ["Pd", "1d", 0.5, 0.5, 0.5], ["Pd", "2h", 0.5, 0.5, 0.2509], ["Pd", "4i", 0, 0.5, 0.1254], ["Pd", "4i", 0, 0.5, 0.3763]], "relaxed_in": "r²SCAN", "starting_structure": "a calculated one from the Alexandria database"}, "ground_state": {"method": "r²SCAN", "program": "dft", "energy_above_hull_meV_per_atom": 62}, "notes_on_the_results": {"notes": ["By their coarse meshes of k-points, the list's energies can be several meV off.", "The magnetic order is undecided, since the lowest states are too close to rank with confidence. One of them has opposed spins and no net moment, and the values are for another.", "This is the lowest state found from eight collinear starts. The list's distances and energies, per Nb, are from rougher runs with fewer k-points, on the structure relaxed from parallel spins. With the full k-points, and relaxed only where that promised a gain, the best other state lies 2.8 meV per Nb higher. The list leaves out further states, from +23 up."]}}